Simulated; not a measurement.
{"material": "amorphous SiO₂/largely crystalline HfO₂ with an oxide layer of 75% Sn and 25% Na", "family": "dipole layers between amorphous silica and largely crystalline hafnia", "design": {"dopant": "Na", "codopant": "Sn", "share": 75}, "added_cations_1e14_per_cm2": {"Na": 1.81, "Sn": 5.44}, "method": "Learned potentials made this structure. NEP89 quenched the two films, and PET-MAD relaxed them, and then, with every mass set to 25 u, melted the middle of the stack at 5000 K, held it at 3200 K for 4.5 ps, cooled it to 1400 K in 9 ps and then to 100 K, and relaxed it. r²SCAN at 500 eV (PAW, Γ point, dipole correction) then relaxed it for up to 12 steps, towards 0.12 eV/Å. Atoms tagged 0 stayed where the potentials put them, and those tagged 2 moved as one body. The undoped stacks' and crystalline oxides' values were calculated beforehand in the DFT code, with the same PAW files. A threshold shift is the vacuum step of a blank, which is the same stack with a layer of HfO₂, less this stack's.", "check_against_measurements": "This method missed its check: for six elements, differences between mean shifts were 0.32 V off, where 0.25 was allowed and predicting no change gives 0.44. That supports a large change's direction, and not its size. The other quantities are unchecked. No measured shift was compared for Na. No measured shift was compared for Sn.", "limits": "There is no silicon channel, gate metal or fixed charge, and the layer was put at the interface by hand. The potentials have no explicit long-range electrostatics. PET-MAD's energies favour large dipoles more than r²SCAN's do, so it probably exaggerates differences between layers. The slab's free faces can set its gap. The melt's height is fixed by an assumed volume for each oxide, which the added thickness mostly repeats.", "note": "This is one small glass. Its step scatters from glass to glass by 0.6 to 1.2 V, depending on the layer, so only the mean of many is a prediction. A state's shares are as the DFT code divides it among the atoms, and another division would give other shares.", "zero_of_the_shifts": "The blank only adds HfO₂ to HfO₂, which should shift nothing, yet its vacuum step lies 0.26 ± 0.05 V from that of the stack with no layer, for an unknown cause. So the zero of these shifts is unsure by about that much, and those from the blank were mostly more negative than the measured ones.", "threshold_shift_of_all_cells_V": {"mean": -0.454, "standard_error": 0.077, "cells": 123, "mean_from_the_stack_with_no_layer": -0.196}, "r2SCAN": {"vacuum_step_hafnia_less_silica_eV": -0.837, "slab_gap_eV": 2.787, "highest_filled_state_shares": {"O": 0.96, "Si": 0.0, "Hf": 0.03, "Sn": 0.01, "Na": 0.0}, "lowest_empty_state_shares": {"O": 0.53, "Si": 0.09, "Hf": 0.01, "Sn": 0.36, "Na": 0.01}, "threshold_shift_V": -0.843, "largest_force_left_eV_per_angstrom": 0.068, "dopants": {"Na": {"effective_coordination_number": 4.74, "oxygen_bond_angstrom": 2.403, "share_of_its_oxygens_on_Si": 0.7, "share_of_its_oxygens_on_Hf": 0.3}, "Sn": {"effective_coordination_number": 5.08, "oxygen_bond_angstrom": 2.048, "share_of_its_oxygens_on_Si": 0.5, "share_of_its_oxygens_on_Hf": 0.57}}, "Si_O_Si_bridges": 40, "oxygens_on_one_Si": 16, "O_O_bonds": 0}, "structure_from_the_learned_potentials": {"cell_angstrom": [10.5, 10.5, 29.0], "elements": "O O Si O O Si O Si Si O O O Si O O O O O O O O O O Si O O O O O Si Si O Si Si O O O O Si O O O O Si Si O Si Si Si O O Si Si O Si O O O Si O O O Si O Si O O Si O O O Si O O Hf O O O Hf O Hf O O O O O O Hf O O Hf O O O O O Hf O Hf O Hf O Hf O Hf Hf O Hf Hf Hf O Hf O O Hf O O Hf O Hf O Hf O O O O O O O O Hf Hf O Hf O O O O Hf O Hf O O O O Sn O O O Sn O O O O Na O Sn Sn Sn O O Sn O O Na", "tags": "101110010000011110111100011001100101111000100010100000101101001000011010121221211211122112111121122211222212222121212122112212211112111222211212111111111111111111111", "positions_angstrom": [[7.042, 8.882, 11.552], [4.267, 9.809, 8.816], [1.644, 2.302, 10.406], [5.823, 3.43, 12.515], [0.362, 5.584, 15.086], [1.011, 0.326, 6.769], [6.202, 9.382, 6.896], [9.052, 1.388, 10.576], [4.406, 6.244, 7.238], [1.91, 1.123, 5.667], [3.037, 5.492, 7.628], [6.726, 3.792, 5.208], [10.164, 8.204, 6.656], [1.055, 6.323, 10.111], [0.142, 1.738, 10.662], [2.708, 0.754, 14.982], [0.059, 3.078, 14.051], [7.624, 4.59, 7.626], [2.485, 8.848, 10.241], [6.072, 0.791, 12.494], [2.309, 2.54, 11.869], [2.678, 1.094, 9.972], [8.337, 10.475, 7.886], [10.288, 6.881, 9.198], [7.386, 8.302, 8.935], [1.762, 3.572, 9.358], [8.856, 10.259, 10.45], [5.408, 3.419, 7.49], [9.9, 5.67, 8.192], [3.599, 8.143, 11.255], [5.877, 9.651, 12.424], [10.489, 1.35, 7.474], [3.357, 1.663, 6.194], [1.918, 5.914, 11.477], [8.288, 2.269, 6.554], [2.392, 3.942, 14.334], [3.239, 4.949, 11.288], [4.401, 7.581, 15.754], [8.151, 8.743, 10.353], [9.252, 4.658, 5.704], [2.946, 2.609, 7.475], [0.332, 9.541, 6.043], [4.382, 9.484, 11.78], [2.288, 4.052, 7.803], [7.985, 3.82, 6.236], [8.599, 2.178, 9.19], [6.876, 2.22, 12.77], [4.647, 9.438, 7.275], [2.773, 10.125, 9.316], [0.233, 6.815, 6.021], [1.908, 10.267, 7.993], [6.268, 4.406, 8.479], [8.918, 1.454, 7.793], [4.84, 5.424, 5.872], [1.359, 10.314, 15.137], [10.433, 8.205, 8.27], [4.793, 7.12, 10.834], [6.119, 4.124, 10.078], [7.622, 9.087, 7.55], [9.242, 7.502, 10.378], [4.16, 0.255, 6.422], [5.475, 5.844, 8.446], [0.905, 4.536, 14.002], [4.175, 7.852, 7.028], [10.364, 5.351, 6.66], [8.543, 8.26, 6.497], [1.026, 4.237, 6.802], [5.579, 7.505, 14.637], [5.576, 6.296, 13.522], [4.233, 2.712, 5.278], [8.219, 2.044, 11.813], [5.255, 3.833, 5.893], [5.214, 6.002, 18.258], [6.741, 0.702, 23.732], [7.079, 2.38, 19.827], [6.744, 4.201, 23.742], [1.49, 0.7, 23.732], [5.62, 0.595, 20.069], [2.785, 9.442, 23.363], [1.654, 8.755, 15.144], [4.186, 7.73, 17.776], [9.511, 2.45, 21.973], [0.428, 0.757, 20.052], [0.488, 4.201, 20.131], [2.906, 4.385, 19.328], [9.182, 7.702, 23.784], [6.789, 5.948, 21.78], [1.733, 2.487, 19.562], [5.666, 4.181, 20.084], [6.786, 9.451, 21.775], [1.712, 6.019, 19.586], [8.455, 1.305, 16.727], [2.473, 6.644, 17.385], [5.652, 7.757, 20.133], [6.79, 2.458, 21.778], [8.129, 7.801, 19.995], [6.764, 6.055, 19.658], [1.538, 5.946, 21.78], [2.788, 2.445, 23.366], [6.742, 7.703, 23.733], [6.962, 9.394, 19.635], [8.221, 0.754, 19.582], [8.037, 9.448, 23.358], [4.258, 9.444, 21.973], [0.124, 0.699, 22.258], [8.038, 2.448, 23.362], [5.835, 0.71, 16.267], [8.038, 5.948, 23.365], [2.786, 5.943, 23.368], [0.123, 7.698, 22.259], [3.931, 7.696, 23.79], [1.89, 9.44, 19.659], [3.936, 4.194, 23.792], [5.301, 3.936, 16.279], [5.372, 7.696, 22.262], [8.294, 9.375, 17.891], [4.26, 5.946, 21.979], [9.804, 0.561, 18.21], [1.489, 7.695, 23.735], [0.126, 4.199, 22.263], [0.234, 5.898, 18.163], [9.516, 7.668, 18.498], [9.182, 0.696, 23.783], [9.509, 9.45, 21.967], [6.924, 7.682, 15.594], [3.93, 0.69, 23.785], [1.54, 2.455, 21.779], [5.712, 8.988, 13.88], [5.937, 2.364, 18.219], [2.946, 0.709, 19.845], [4.405, 0.643, 18.326], [5.377, 4.198, 22.266], [0.537, 0.461, 13.793], [9.498, 4.28, 18.272], [2.537, 7.282, 12.161], [4.262, 2.448, 21.979], [1.536, 9.446, 21.776], [9.186, 4.197, 23.786], [5.372, 0.696, 22.26], [8.243, 3.954, 19.744], [9.346, 1.265, 14.878], [1.493, 4.198, 23.74], [8.35, 3.835, 16.705], [9.51, 5.948, 21.976], [3.304, 2.331, 18.008], [4.528, 4.036, 18.14], [9.742, 7.682, 16.481], [0.385, 7.624, 20.144], [0.296, 0.454, 16.229], [1.056, 7.132, 16.113], [0.174, 2.503, 18.173], [5.731, 9.262, 17.961], [7.512, 2.338, 14.288], [2.953, 7.664, 19.653], [4.59, 2.226, 10.845], [8.323, 10.156, 14.653], [5.169, 5.306, 11.72], [7.117, 9.625, 16.18], [1.939, 2.092, 13.736], [0.865, 5.222, 12.517], [8.192, 6.045, 18.238], [6.762, 2.58, 16.279], [0.385, 9.348, 18.331], [3.171, 9.581, 17.923], [8.331, 5.982, 15.757]]}, "structure_after_r2SCAN": {"cell_angstrom": [10.5, 10.5, 29.0], "elements": "O O Si O O Si O Si Si O O O Si O O O O O O O O O O Si O O O O O Si Si O Si Si O O O O Si O O O O Si Si O Si Si Si O O Si Si O Si O O O Si O O O Si O Si O O Si O O O Si O O Hf O O O Hf O Hf O O O O O O Hf O O Hf O O O O O Hf O Hf O Hf O Hf O Hf Hf O Hf Hf Hf O Hf O O Hf O O Hf O Hf O Hf O O O O O O O O Hf Hf O Hf O O O O Hf O Hf O O O O Sn O O O Sn O O O O Na O Sn Sn Sn O O Sn O O Na", "tags": "101110010000011110111100011001100101111000100010100000101101001000011010121221211211122112111121122211222212222121212122112212211112111222211212111111111111111111111", "positions_angstrom": [[7.048, 8.858, 11.504], [4.267, 9.809, 8.816], [1.672, 2.292, 10.363], [5.833, 3.389, 12.411], [0.403, 5.457, 14.897], [1.011, 0.326, 6.769], [6.202, 9.382, 6.896], [9.106, 1.344, 10.526], [4.406, 6.244, 7.238], [1.91, 1.123, 5.667], [3.037, 5.492, 7.628], [6.726, 3.792, 5.208], [10.164, 8.204, 6.656], [1.089, 6.328, 10.043], [0.186, 1.699, 10.61], [2.797, 0.6, 14.788], [0.126, 2.952, 13.851], [7.624, 4.59, 7.626], [2.465, 8.832, 10.22], [6.072, 0.77, 12.346], [2.377, 2.548, 11.794], [2.709, 1.092, 9.93], [8.337, 10.475, 7.886], [10.288, 6.881, 9.198], [7.386, 8.302, 8.935], [1.75, 3.573, 9.335], [8.909, 10.219, 10.416], [5.408, 3.419, 7.49], [9.9, 5.67, 8.192], [3.6, 8.111, 11.202], [5.878, 9.634, 12.344], [10.489, 1.35, 7.474], [3.357, 1.663, 6.194], [1.964, 5.864, 11.374], [8.288, 2.269, 6.554], [2.441, 3.844, 14.236], [3.291, 4.92, 11.144], [4.479, 7.442, 15.566], [8.172, 8.723, 10.339], [9.252, 4.658, 5.704], [2.946, 2.609, 7.475], [0.332, 9.541, 6.043], [4.375, 9.455, 11.729], [2.288, 4.052, 7.803], [7.985, 3.82, 6.236], [8.599, 2.178, 9.19], [6.886, 2.188, 12.622], [4.647, 9.438, 7.275], [2.772, 10.111, 9.312], [0.233, 6.815, 6.021], [1.908, 10.267, 7.993], [6.268, 4.406, 8.479], [8.918, 1.454, 7.793], [4.84, 5.424, 5.872], [1.437, 10.153, 14.829], [10.433, 8.205, 8.27], [4.793, 7.114, 10.747], [6.167, 4.134, 10.065], [7.622, 9.087, 7.55], [9.244, 7.469, 10.374], [4.16, 0.255, 6.422], [5.475, 5.844, 8.446], [0.958, 4.407, 13.836], [4.175, 7.852, 7.028], [10.364, 5.351, 6.66], [8.543, 8.26, 6.497], [1.026, 4.237, 6.802], [5.653, 7.428, 14.477], [5.689, 6.257, 13.328], [4.233, 2.712, 5.278], [8.272, 1.992, 11.742], [5.255, 3.833, 5.893], [5.345, 5.863, 17.882], [6.815, 0.609, 23.324], [7.17, 2.296, 19.442], [6.818, 4.108, 23.334], [1.564, 0.606, 23.325], [5.699, 0.508, 19.674], [2.859, 9.349, 22.956], [1.755, 8.603, 14.822], [4.333, 7.651, 17.611], [9.585, 2.356, 21.565], [0.512, 0.664, 19.656], [0.555, 4.122, 19.713], [2.989, 4.289, 18.966], [9.256, 7.608, 23.377], [6.863, 5.855, 21.373], [1.822, 2.406, 19.162], [5.741, 4.076, 19.693], [6.86, 9.358, 21.367], [1.796, 5.936, 19.204], [8.524, 1.19, 16.368], [2.588, 6.569, 17.141], [5.698, 7.67, 19.65], [6.864, 2.365, 21.371], [8.187, 7.714, 19.603], [6.88, 5.942, 19.258], [1.612, 5.852, 21.373], [2.862, 2.352, 22.958], [6.816, 7.61, 23.326], [7.054, 9.327, 19.241], [8.301, 0.667, 19.2], [8.111, 9.355, 22.951], [4.332, 9.351, 21.565], [0.198, 0.606, 21.851], [8.112, 2.354, 22.955], [5.899, 0.662, 15.9], [8.112, 5.855, 22.958], [2.86, 5.85, 22.96], [0.197, 7.605, 21.852], [4.005, 7.602, 23.383], [1.972, 9.371, 19.285], [4.01, 4.101, 23.385], [5.358, 3.844, 15.911], [5.446, 7.603, 21.855], [8.381, 9.295, 17.509], [4.334, 5.853, 21.572], [9.892, 0.465, 17.839], [1.563, 7.602, 23.328], [0.2, 4.106, 21.855], [0.336, 5.822, 17.747], [9.586, 7.588, 18.111], [9.256, 0.603, 23.376], [9.583, 9.356, 21.559], [7.038, 7.608, 15.351], [4.004, 0.597, 23.378], [1.614, 2.362, 21.372], [5.72, 8.972, 13.803], [5.995, 2.277, 17.858], [3.024, 0.651, 19.459], [4.475, 0.567, 17.936], [5.451, 4.105, 21.859], [0.672, 0.352, 13.483], [9.613, 4.193, 17.898], [2.565, 7.214, 12.106], [4.336, 2.355, 21.571], [1.61, 9.353, 21.369], [9.259, 4.104, 23.379], [5.445, 0.603, 21.853], [8.322, 3.873, 19.348], [9.418, 1.151, 14.532], [1.567, 4.105, 23.333], [8.427, 3.735, 16.377], [9.584, 5.855, 21.569], [3.365, 2.256, 17.61], [4.601, 3.95, 17.765], [9.855, 7.638, 16.102], [0.447, 7.514, 19.74], [0.339, 0.3, 15.879], [1.168, 7.017, 15.854], [0.268, 2.404, 17.772], [5.822, 9.228, 17.573], [7.598, 2.303, 14.08], [3.037, 7.586, 19.367], [4.585, 2.184, 10.811], [8.346, 10.084, 14.236], [5.201, 5.289, 11.602], [7.181, 9.585, 15.813], [2.04, 1.997, 13.629], [0.921, 5.096, 12.356], [8.305, 5.951, 17.851], [6.836, 2.52, 15.97], [0.477, 9.253, 17.961], [3.263, 9.478, 17.597], [8.447, 5.902, 15.379]]}, "run_times": ["melt and quench of 2 cells with the learned potential PET-MAD, 64 runs (165 atoms): 2,116 to 9,102 s each on 4 vCPUs (AMD EPYC, Intel Xeon).", "r²SCAN relaxation, 128 runs (165 atoms): 138 to 1,027 s each on 16 vCPUs (AMD EPYC, Intel Xeon).", "HSE06 single point, 4 runs (165 atoms): 750 to 912 s each on 16 vCPUs (Intel Xeon)."]}